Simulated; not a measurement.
{"material": "amorphous Fe₆₈P₂₃Co₉", "nominal_atomic_percent": {"Co": 9.0, "Fe": 68.0, "P": 23.0}, "how_its_cells_were_made": "The learned potential PET-OMat-S 1.0 cooled 4 melts of about 100 atoms (starting temperature 1500 to 1700 K) at 17 to 19 K/ps, with its pressure corrected to DFT's, to 45% of their starting temperature, and then to 300 K in a few ps. VASP, in r²SCAN at one k-point, with collinear spin from a ferromagnetic start, then relaxed each glass's atoms and volume at 0 K. So fast a quench leaves more disorder than a real glass has, and the composition may really crystallise or unmix.", "cell": "Number 4 of 4. One cell's values scatter about the glass's.", "atoms_in_the_cell": {"Co": 9, "Fe": 68, "P": 23}, "structure": {"method": "A learned potential's quench, relaxed in r²SCAN by VASP.", "cubic_cell_side_angstrom": 10.526, "positions_angstrom": {"Co": [[0.57, 1.98, 9.44], [7.69, 9.42, 4.06], [8.03, 4.73, 3.77], [1.26, 10.1, 8.76], [8.6, 7.23, 7.41], [3.82, 10.51, 5.02], [4.61, 1.51, 7.24], [3.7, 6.4, 3.02], [6.23, 1.49, 1.74]], "Fe": [[4.16, 3.39, 2.26], [2.32, 1.36, 1.24], [7.34, 6.76, 5.09], [9.88, 4.25, 10.12], [8.39, 0.57, 2.29], [5.0, 2.2, 4.5], [6.39, 4.24, 5.34], [8.66, 0.55, 6.01], [0.95, 8.29, 0.31], [2.82, 8.49, 3.97], [4.46, 3.82, 6.61], [10.49, 0.06, 0.53], [7.86, 5.17, 1.36], [1.29, 7.74, 8.49], [7.56, 10.32, 10.4], [8.77, 1.83, 0.19], [6.27, 9.32, 1.77], [10.13, 9.34, 7.01], [1.33, 7.14, 2.32], [6.07, 10.32, 6.09], [7.43, 1.84, 4.27], [9.45, 8.78, 2.01], [3.77, 5.54, 0.53], [5.96, 7.95, 7.43], [5.31, 8.06, 3.71], [9.61, 6.69, 0.82], [8.87, 3.12, 5.97], [0.92, 5.42, 7.85], [0.25, 8.18, 4.4], [4.72, 10.41, 0.08], [2.03, 8.76, 6.42], [6.43, 3.81, 8.08], [5.9, 8.43, 9.79], [5.78, 4.17, 0.47], [3.44, 4.26, 4.3], [1.47, 3.09, 3.07], [9.64, 6.39, 3.3], [3.35, 6.9, 7.35], [5.68, 6.82, 1.09], [4.1, 0.01, 2.46], [1.39, 5.83, 4.32], [3.88, 9.54, 7.95], [1.1, 10.45, 5.08], [1.38, 5.96, 0.01], [3.64, 8.28, 1.54], [0.15, 4.75, 1.86], [7.8, 9.72, 8.06], [2.15, 3.53, 0.08], [7.54, 7.3, 2.78], [2.31, 3.1, 7.71], [3.56, 7.76, 9.68], [2.59, 2.18, 5.43], [8.76, 4.77, 7.93], [0.84, 3.71, 5.76], [9.44, 8.63, 9.57], [1.38, 9.7, 2.4], [4.24, 3.52, 9.18], [10.27, 1.78, 4.35], [0.31, 1.35, 6.91], [9.04, 2.92, 2.32], [4.77, 6.19, 5.46], [7.48, 6.16, 9.58], [8.51, 2.13, 8.27], [6.28, 1.87, 9.62], [3.02, 1.26, 9.3], [5.14, 5.92, 8.89], [9.48, 5.57, 5.69], [5.78, 5.51, 3.16]], "P": [[10.1, 4.09, 4.01], [4.28, 8.47, 5.9], [5.95, 0.11, 3.7], [4.41, 2.12, 0.45], [0.23, 7.21, 6.48], [2.37, 4.94, 2.15], [2.48, 9.89, 0.15], [7.71, 3.7, 9.92], [9.91, 6.42, 9.15], [7.74, 8.0, 0.58], [7.9, 8.79, 6.08], [6.58, 3.4, 2.77], [2.48, 0.59, 7.07], [0.3, 2.43, 1.07], [5.79, 10.45, 8.53], [6.67, 2.13, 6.48], [2.35, 1.04, 3.51], [2.61, 5.07, 6.24], [2.88, 5.3, 8.95], [9.75, 10.14, 3.85], [6.82, 5.81, 7.14], [9.65, 0.29, 8.86], [10.48, 3.39, 7.86]]}}, "density": {"method": "The volume that VASP's r²SCAN gave after the learned potential's quench.", "known_error": "Against 31 measured amorphous metals it was 3% high on average, and its root-mean-square error in a change was 9%.", "g_per_cm3": 7.18}}